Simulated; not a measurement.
{"formula": "(C4H4N2)(C2I2F4)", "space_group": "P-1", "property": "effective masses", "method": {"name": "r²SCAN+rVV10 without spin–orbit coupling or phonons, as the bare bands' conductivity masses, averaged over each edge's carriers at 300 K", "program": "The DFT code and BoltzTraP2 26.3.1", "known_error": "We have no test on crystals of molecules or on bands as narrow as its electrons', whose masses depend strongly on the functional, and whose real carriers often hop as small polarons."}, "notes": ["A carrier's mass is the harmonic mean over directions.", "The distance to the next band is the least at one k-point, among the states within 0.1 eV of the edge.", "A density-of-states mass gives the effective density of states at 300 K, and can lie under the conductivity mass where a band isn't parabolic.", "Spin–orbit coupling on its heavy atoms can change the masses markedly.", "Coordinates of k are in the reciprocal axes of the conventional cell.", "The remaining notes are on the crystal's structure and ground state.", "In a crystal of molecules, the gap in r²SCAN+rVV10 was typically 35 to 45% narrower than by G₀W₀ in our tests."], "structure": {"cell": {"a": 6.19, "b": 6.251, "c": 7.39, "alpha": 106.9, "beta": 109.63, "gamma": 93.26}, "sites": [["C", "2i", 0.0092, 0.3819, 0.0105], ["C", "2i", 0.3628, 0.0764, 0.601], ["C", "2i", 0.4315, 0.1963, 0.4924], ["H", "2i", 0.2508, 0.1399, 0.6829], ["H", "2i", 0.3723, 0.355, 0.4863], ["N", "2i", 0.431, 0.8797, 0.6084], ["I", "2i", 0.2016, 0.7057, 0.8282], ["F", "2i", 0.0598, 0.7732, 0.1774], ["F", "2i", 0.2339, 0.3751, 0.1101]], "relaxed_in": "r²SCAN+rVV10", "starting_structure": "a measured one from the Crystallography Open Database"}, "values": {"electron_mass_mₑ": 11, "electron_masses_by_direction_mₑ": {"at 19° from the normal to the bc plane": 5.6, "at 13° from [01−1]": 17, "at 15° from [011]": 27}, "electron_density_of_states_mass_mₑ": 9.7, "effective_density_of_conduction_states_at_300_K_per_cm3": 7.6e+20, "conduction_bottom_at": "zone-boundary point k = (0.5, −0.5, 0)", "distance_to_the_next_conduction_band_eV": 0.38, "hole_mass_mₑ": 1.6, "hole_masses_by_direction_mₑ": {"at 4° from [11−1]": 0.57, "at 7° from [1−10]": 11, "at 8° from [111]": 20}, "hole_density_of_states_mass_mₑ": 6.0, "effective_density_of_valence_states_at_300_K_per_cm3": 3.7e+20, "valence_top_at": "zone-boundary point k = (0.5, 0, −0.5)", "distance_to_the_next_valence_band_eV": 0.08}, "ground_state": {"method": "r²SCAN+rVV10", "program": "dft", "energy_above_hull_meV_per_atom": 342, "magnetic_order": "none"}, "notes_on_the_results": {"notes": ["The remaining notes are on the crystal's structure and ground state.", "Its volume ends 7% smaller than in the measured structure from which it began. The calculation leaves out thermal and zero-point expansion."]}, "run_times": {"this_property": ["r²SCAN+rVV10 single point with band energies, 5 runs (18 atoms, 45 k-points): from 8 s (bands at 123 k-points) to 16 s (bands at 320 k-points) on 16 vCPUs (AMD EPYC), summing to 60 s.", "BoltzTraP2, band interpolation and Boltzmann transport (18 atoms, 5 bands, 653 irreducible k-points): 9 s on 4 vCPUs (AMD EPYC).", "Together these used 17 vCPU-minutes."]}}